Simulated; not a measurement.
{"formula": "TlNbOCl4", "space_group": "Pbca", "property": "Bader charges", "method": {"name": "r²SCAN+rVV10, with Bader's analysis of the density", "program": "our DFT code", "known_error": "In our tests on over 100 crystals, our DFT code's and VASP's mean charges of an element differed by 0.01 e in the median, and by about 0.3 e at most, in perchlorates, where our DFT code's match a calculation with all the electrons."}, "notes": ["A Bader charge is not an oxidation state: in a salt it's usually smaller, and in an alloy it also counts how the atoms share the space.", "Our own script averages the atoms' charges, and gives any maximum of the density on a bond between two like atoms of a non-metal or metalloid to those atoms.", "The values leave out spin–orbit coupling.", "The remaining notes are on the crystal's structure and ground state.", "A real form can lie above another if it is made at high pressure or temperature. DFT can also misrank two forms, as r²SCAN puts rutile above anatase, and hcp Co above bcc.", "The gap of a halide in r²SCAN+rVV10 is typically 25 to 35% too narrow, by our tests."], "caution": "The crystal's structure or ground state is in some doubt; see the notes after the results.", "structure": {"cell": {"a": 7.825, "b": 14.909, "c": 12.409}, "sites": [["Tl", "8c", 0.009, 0.1558, 0.1003], ["Nb", "8c", 0.1847, 0.5897, 0.7568], ["O", "8c", 0.0909, 0.0901, 0.7653], ["Cl", "8c", 0.1289, 0.6446, 0.9339], ["Cl", "8c", 0.1386, 0.0608, 0.3173], ["Cl", "8c", 0.1526, 0.7401, 0.6872], ["Cl", "8c", 0.1848, 0.5352, 0.5749]], "relaxed_in": "r²SCAN+rVV10", "starting_structure": "a calculated one from the Materials Project"}, "values": {"mean_charges_e": {"Tl": 0.81, "Nb": 2.6, "O": -1.04, "Cl": -0.59}, "mean_basin_volumes_Å3": {"Tl": 30.8, "Nb": 10.4, "O": 14.8, "Cl": 30.5}}, "ground_state": {"method": "r²SCAN+rVV10", "program": "our DFT code", "energy_above_hull_meV_per_atom": 6, "magnetic_order": "none"}, "notes_on_the_results": {"notes": ["The remaining notes are on the crystal's structure and ground state.", "The crystal lies 6 meV per atom above another structure of this formula, one from our own calculations in space group C2."]}, "run_times": {"this_property": ["Our DFT code, r²SCAN+rVV10 single point with Bader charges (56 atoms, 45 k-points): 41 s on 16 vCPUs (AMD EPYC)."]}}